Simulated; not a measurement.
{"material": "amorphous SiO₂/largely crystalline HfO₂ with an oxide layer of 75% Sc and 25% Be", "family": "dipole layers between amorphous silica and largely crystalline hafnia", "design": {"dopant": "Be", "codopant": "Sc", "share": 75}, "added_cations_1e14_per_cm2": {"Be": 1.81, "Sc": 5.44}, "method": "Learned potentials made this structure. NEP89 quenched the two films, and PET-MAD relaxed them, and then, with every mass set to 25 u, melted the middle of the stack at 5000 K, held it at 3200 K for 4.5 ps, cooled it to 1400 K in 9 ps and then to 100 K, and relaxed it. r²SCAN at 500 eV (PAW, Γ point, dipole correction) then relaxed it for up to 12 steps, towards 0.12 eV/Å. Atoms tagged 0 stayed where the potentials put them, and those tagged 2 moved as one body. The undoped stacks' and crystalline oxides' values were calculated beforehand in the DFT code, with the same PAW files. A threshold shift is the vacuum step of a blank, which is the same stack with a layer of HfO₂, less this stack's.", "check_against_measurements": "This method missed its check: for six elements, differences between mean shifts were 0.32 V off, where 0.25 was allowed and predicting no change gives 0.44. That supports a large change's direction, and not its size. The other quantities are unchecked. No measured shift was compared for Be. Measured with Sc alone, in other stacks: −0.05 V for a whole film of its oxide, with fixed charge taken out (Adachi et al., ECS Transactions 11(4), 157, 2007).", "limits": "There is no silicon channel, gate metal or fixed charge, and the layer was put at the interface by hand. The potentials have no explicit long-range electrostatics. PET-MAD's energies favour large dipoles more than r²SCAN's do, so it probably exaggerates differences between layers. The slab's free faces can set its gap. The melt's height is fixed by an assumed volume for each oxide, which the added thickness mostly repeats.", "note": "This is one small glass. Its step scatters from glass to glass by 0.6 to 1.2 V, depending on the layer, so only the mean of many is a prediction. A state's shares are as the DFT code divides it among the atoms, and another division would give other shares.", "zero_of_the_shifts": "The blank only adds HfO₂ to HfO₂, which should shift nothing, yet its vacuum step lies 0.26 ± 0.05 V from that of the stack with no layer, for an unknown cause. So the zero of these shifts is unsure by about that much, and those from the blank were mostly more negative than the measured ones. This layer's mean shift is negative from the blank and positive from the stack with no layer, so the calculation doesn't show which way it moves a threshold.", "threshold_shift_of_all_cells_V": {"mean": -0.103, "standard_error": 0.061, "cells": 128, "mean_from_the_stack_with_no_layer": 0.162}, "r2SCAN": {"vacuum_step_hafnia_less_silica_eV": -1.835, "slab_gap_eV": 3.974, "highest_filled_state_shares": {"Si": 0.03, "O": 0.94, "Hf": 0.01, "Be": 0.01, "Sc": 0.01}, "lowest_empty_state_shares": {"Si": 0.0, "O": 0.38, "Hf": 0.46, "Be": 0.0, "Sc": 0.15}, "threshold_shift_V": -0.082, "largest_force_left_eV_per_angstrom": 0.383, "dopants": {"Be": {"effective_coordination_number": 3.28, "oxygen_bond_angstrom": 1.571, "share_of_its_oxygens_on_Si": 0.71, "share_of_its_oxygens_on_Hf": 0.29}, "Sc": {"effective_coordination_number": 4.98, "oxygen_bond_angstrom": 2.077, "share_of_its_oxygens_on_Si": 0.31, "share_of_its_oxygens_on_Hf": 0.73}}, "Si_O_Si_bridges": 43, "oxygens_on_one_Si": 10, "O_O_bonds": 0}, "structure_from_the_learned_potentials": {"cell_angstrom": [10.5, 10.5, 28.0], "elements": "Si Si O O Si O Si O O O O O Si O O O Si O O O O Si O O Si O O O O O Si O O O O O O Si O O Si O O O Si O O O O O O Si O Si O O O Si O Si Si O Si Si Si Si Si O Si O Si O O O O Hf O Hf O O Hf O O Hf Hf Hf O Hf Hf O Hf O O O O O O O O Hf Hf O O O Hf Hf O Hf O O O O O Hf O O Hf Hf O O O Hf O O O O O Hf O O O Hf Hf O O O O Hf Hf Hf O O O O Be Sc O Sc O O Sc O O Be Sc O Sc O O O O O Sc", "tags": "1110110010101001010011110011100110001110111001110010000001111010000001102221222211111211211112222121222122122211211222111121112111222122112121211111111111111111111", "positions_angstrom": [[6.895, 7.173, 12.545], [10.487, 4.849, 11.106], [9.637, 7.749, 9.759], [8.092, 8.083, 7.6], [0.205, 2.786, 8.93], [5.437, 7.888, 12.556], [3.524, 4.917, 7.625], [3.116, 3.634, 6.681], [0.04, 8.518, 12.071], [4.098, 6.416, 5.133], [4.067, 3.128, 11.099], [0.769, 2.7, 5.704], [0.513, 7.922, 10.616], [2.774, 8.664, 6.103], [2.64, 6.227, 7.266], [7.786, 1.505, 9.359], [5.498, 5.743, 5.766], [0.535, 4.14, 9.766], [1.29, 6.825, 5.177], [4.812, 10.078, 5.697], [4.085, 8.411, 10.318], [4.54, 4.568, 10.487], [0.781, 6.336, 11.131], [3.371, 0.49, 10.507], [6.309, 0.128, 5.891], [5.06, 5.32, 7.272], [5.161, 4.403, 15.31], [4.225, 5.892, 11.379], [3.559, 4.675, 9.196], [6.863, 2.955, 7.335], [2.055, 2.389, 6.66], [5.172, 1.902, 9.123], [1.636, 8.855, 9.857], [10.346, 6.828, 7.519], [1.585, 2.335, 8.218], [8.13, 5.674, 8.613], [2.006, 5.426, 13.999], [8.762, 1.215, 10.6], [5.702, 1.116, 11.604], [6.619, 6.899, 5.709], [0.549, 4.659, 14.032], [10.205, 1.706, 10.013], [7.173, 6.763, 10.983], [3.594, 10.123, 8.132], [2.75, 7.057, 5.872], [8.863, 4.873, 10.966], [6.165, 4.536, 10.122], [7.172, 0.983, 13.818], [6.418, 1.572, 5.132], [9.166, 7.465, 5.278], [8.19, 2.176, 11.778], [3.431, 10.082, 6.526], [10.021, 4.987, 5.767], [7.791, 7.989, 5.992], [2.642, 0.963, 6.162], [6.151, 4.342, 5.158], [6.517, 0.387, 7.476], [4.098, 7.508, 11.705], [6.965, 5.912, 13.578], [3.151, 9.59, 9.67], [4.54, 1.642, 10.601], [9.66, 3.036, 7.687], [7.544, 5.403, 10.165], [9.029, 7.041, 8.439], [10.364, 6.546, 5.908], [6.956, 3.012, 5.701], [6.589, 1.735, 8.362], [8.534, 3.008, 5.305], [9.867, 3.431, 6.113], [0.336, 4.093, 12.503], [6.762, 1.942, 12.544], [7.341, 9.453, 5.439], [6.072, 7.44, 22.862], [8.464, 9.189, 20.854], [3.264, 0.439, 22.809], [5.653, 3.991, 17.377], [5.743, 2.19, 21.051], [9.881, 0.436, 21.34], [6.071, 0.44, 22.862], [3.214, 9.191, 20.852], [0.508, 7.435, 17.331], [10.016, 5.958, 14.139], [1.855, 3.973, 18.919], [3.064, 2.302, 18.724], [0.459, 3.841, 17.37], [7.215, 9.189, 22.439], [6.897, 2.329, 17.121], [8.28, 2.196, 18.756], [4.63, 7.44, 21.335], [7.129, 4.023, 18.916], [3.27, 9.026, 18.794], [8.791, 10.22, 11.101], [7.804, 3.843, 14.974], [5.743, 5.689, 21.05], [3.214, 2.191, 20.853], [0.822, 0.436, 22.865], [3.214, 5.693, 20.853], [6.93, 0.033, 16.126], [8.512, 3.941, 22.814], [8.252, 5.774, 18.657], [1.967, 5.687, 22.44], [6.071, 3.941, 22.864], [0.492, 9.188, 21.052], [1.843, 0.136, 15.141], [7.216, 5.689, 22.44], [1.967, 2.188, 22.44], [1.802, 5.54, 16.971], [7.216, 2.189, 22.44], [0.822, 3.938, 22.868], [3.262, 3.94, 22.808], [4.241, 7.425, 15.395], [4.398, 7.415, 19.221], [8.464, 2.191, 20.856], [8.039, 1.906, 15.483], [1.869, 7.385, 18.826], [3.264, 7.44, 22.811], [9.879, 7.437, 21.34], [4.63, 3.941, 21.336], [4.052, 0.446, 19.168], [9.656, 3.946, 19.059], [6.983, 5.629, 16.98], [3.011, 5.678, 18.75], [0.492, 5.688, 21.053], [9.42, 0.382, 15.114], [7.996, 8.36, 12.93], [9.641, 7.435, 19.177], [0.491, 2.188, 21.055], [5.779, 7.427, 16.859], [4.386, 3.949, 19.166], [4.584, 9.241, 17.183], [0.823, 7.438, 22.865], [1.968, 9.186, 22.439], [9.879, 3.937, 21.341], [6.112, 3.301, 13.014], [8.513, 7.44, 22.815], [8.513, 0.438, 22.813], [7.109, 0.381, 18.854], [8.477, 9.29, 18.751], [4.631, 0.441, 21.337], [0.468, 0.377, 16.486], [5.742, 9.19, 21.049], [9.634, 0.503, 19.226], [8.464, 5.692, 20.855], [1.848, 9.461, 17.421], [9.046, 9.045, 11.947], [1.116, 7.296, 13.471], [7.154, 7.718, 18.451], [5.631, 0.604, 17.504], [4.38, 2.275, 17.239], [1.289, 7.845, 15.427], [3.52, 5.594, 15.39], [7.274, 7.793, 15.576], [1.469, 1.937, 17.497], [6.336, 4.26, 14.157], [2.907, 9.079, 15.607], [9.77, 9.123, 17.145], [8.232, 5.836, 15.203], [4.436, 5.735, 17.321], [9.467, 2.19, 17.038], [2.81, 7.844, 12.626], [0.411, 3.673, 15.288], [9.649, 5.803, 17.089], [7.844, 9.569, 14.701]]}, "structure_after_r2SCAN": {"cell_angstrom": [10.5, 10.5, 28.0], "elements": "Si Si O O Si O Si O O O O O Si O O O Si O O O O Si O O Si O O O O O Si O O O O O O Si O O Si O O O Si O O O O O O Si O Si O O O Si O Si Si O Si Si Si Si Si O Si O Si O O O O Hf O Hf O O Hf O O Hf Hf Hf O Hf Hf O Hf O O O O O O O O Hf Hf O O O Hf Hf O Hf O O O O O Hf O O Hf Hf O O O Hf O O O O O Hf O O O Hf Hf O O O O Hf Hf Hf O O O O Be Sc O Sc O O Sc O O Be Sc O Sc O O O O O Sc", "tags": "1110110010101001010011110011100110001110111001110010000001111010000001102221222211111211211112222121222122122211211222111121112111222122112121211111111111111111111", "positions_angstrom": [[7.0, 7.387, 12.36], [10.532, 4.951, 10.965], [9.653, 7.781, 9.728], [8.092, 8.083, 7.6], [0.218, 2.847, 8.904], [5.551, 8.097, 12.374], [3.524, 4.917, 7.625], [3.116, 3.634, 6.681], [0.151, 8.632, 11.941], [4.098, 6.416, 5.133], [4.113, 3.154, 11.122], [0.769, 2.7, 5.704], [0.562, 7.987, 10.495], [2.774, 8.664, 6.103], [2.64, 6.227, 7.266], [7.755, 1.648, 9.43], [5.498, 5.743, 5.766], [0.531, 4.278, 9.597], [1.29, 6.825, 5.177], [4.812, 10.078, 5.697], [4.134, 8.404, 10.18], [4.574, 4.598, 10.49], [0.863, 6.418, 11.018], [3.425, 0.481, 10.54], [6.309, 0.128, 5.891], [5.06, 5.32, 7.272], [5.372, 4.642, 14.96], [4.3, 5.951, 11.379], [3.58, 4.692, 9.208], [6.863, 2.955, 7.335], [2.055, 2.389, 6.66], [5.185, 1.89, 9.151], [1.677, 8.914, 9.758], [10.346, 6.828, 7.519], [1.585, 2.335, 8.218], [8.13, 5.674, 8.613], [2.129, 5.483, 13.78], [8.802, 1.246, 10.574], [5.716, 1.125, 11.682], [6.619, 6.899, 5.709], [0.666, 4.76, 13.766], [10.219, 1.848, 10.055], [7.228, 6.914, 10.809], [3.594, 10.123, 8.132], [2.75, 7.057, 5.872], [8.9, 4.97, 10.962], [6.196, 4.582, 10.147], [7.143, 1.118, 14.032], [6.418, 1.572, 5.132], [9.166, 7.465, 5.278], [8.304, 1.986, 11.938], [3.431, 10.082, 6.526], [10.021, 4.987, 5.767], [7.791, 7.989, 5.992], [2.642, 0.963, 6.162], [6.151, 4.342, 5.158], [6.517, 0.387, 7.476], [4.214, 7.587, 11.601], [7.052, 6.086, 13.313], [3.192, 9.621, 9.641], [4.571, 1.657, 10.639], [9.66, 3.036, 7.687], [7.561, 5.461, 10.152], [9.029, 7.041, 8.439], [10.364, 6.546, 5.908], [6.956, 3.012, 5.701], [6.589, 1.735, 8.362], [8.534, 3.008, 5.305], [9.867, 3.431, 6.113], [0.46, 4.116, 12.284], [6.796, 1.932, 12.601], [7.341, 9.453, 5.439], [6.308, 7.719, 22.438], [8.7, 9.468, 20.431], [3.5, 0.718, 22.386], [5.903, 4.18, 16.938], [5.979, 2.469, 20.627], [10.117, 0.715, 20.916], [6.307, 0.719, 22.439], [3.451, 9.47, 20.429], [0.705, 7.682, 17.01], [10.183, 6.099, 13.821], [2.099, 4.2, 18.585], [3.336, 2.551, 18.319], [0.676, 4.073, 17.088], [7.452, 9.468, 22.016], [7.185, 2.448, 16.565], [8.456, 2.418, 18.378], [4.866, 7.719, 20.912], [7.367, 4.206, 18.462], [3.479, 9.293, 18.37], [8.877, 10.208, 10.847], [8.038, 4.243, 14.638], [5.979, 5.968, 20.626], [3.45, 2.47, 20.429], [1.058, 0.715, 22.442], [3.45, 5.972, 20.43], [7.463, -0.316, 16.515], [8.748, 4.219, 22.39], [8.463, 6.05, 18.278], [2.203, 5.966, 22.017], [6.307, 4.22, 22.44], [0.728, 9.467, 20.629], [2.062, 0.378, 14.781], [7.453, 5.968, 22.017], [2.203, 2.466, 22.016], [1.973, 5.74, 16.622], [7.452, 2.467, 22.017], [1.058, 4.216, 22.444], [3.498, 4.218, 22.385], [4.43, 7.628, 15.104], [4.661, 7.699, 18.748], [8.7, 2.47, 20.432], [8.562, 2.405, 15.056], [2.129, 7.628, 18.444], [3.5, 7.719, 22.388], [10.116, 7.716, 20.917], [4.867, 4.219, 20.912], [4.292, 0.702, 18.757], [9.901, 4.236, 18.7], [7.166, 5.88, 16.644], [3.224, 5.904, 18.354], [0.728, 5.966, 20.63], [9.685, 0.676, 14.756], [8.133, 8.515, 12.797], [9.885, 7.711, 18.752], [0.727, 2.467, 20.632], [5.935, 7.65, 16.604], [4.635, 4.19, 18.755], [4.759, 9.543, 16.75], [1.06, 7.716, 22.441], [2.204, 9.465, 22.016], [10.116, 4.216, 20.918], [6.308, 3.397, 12.874], [8.749, 7.719, 22.391], [8.749, 0.717, 22.389], [7.211, 0.807, 18.709], [8.578, 9.598, 18.228], [4.867, 0.72, 20.914], [0.728, 0.616, 16.138], [5.978, 9.469, 20.626], [9.835, 0.716, 18.766], [8.7, 5.97, 20.432], [2.017, 9.695, 17.052], [9.16, 9.124, 11.785], [1.241, 7.393, 13.254], [7.372, 7.881, 18.185], [5.906, 0.809, 17.183], [4.657, 2.491, 16.843], [1.493, 8.048, 15.11], [3.732, 5.801, 15.036], [7.404, 7.962, 15.266], [1.732, 2.197, 17.116], [6.549, 4.553, 13.83], [3.11, 9.282, 15.167], [9.961, 9.317, 16.642], [8.414, 6.189, 14.916], [4.642, 5.914, 16.946], [9.721, 2.443, 16.748], [2.976, 7.987, 12.554], [0.368, 3.741, 14.973], [9.83, 6.069, 16.704], [8.138, 9.786, 14.69]]}, "run_times": ["melt and quench of 2 cells with the learned potential PET-MAD, 64 runs (163 atoms): 2,626 to 5,977 s each on 4 vCPUs (AMD EPYC, Intel Xeon).", "r²SCAN relaxation, 128 runs (163 atoms): 97 to 1,027 s each on 16 vCPUs (AMD EPYC, Intel Xeon).", "HSE06 single point, 4 runs (163 atoms): 608 to 987 s each on 16 vCPUs (AMD EPYC, Intel Xeon)."]}